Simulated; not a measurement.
{"formula": "Mn5Co", "space_group": "C2/m", "property": "relaxed structure and formation energy", "method": {"name": "r²SCAN", "program": "dft", "known_error": "On magnetic metals in our tests, it missed measured formation enthalpies by 0.08 eV per atom and volumes by 2% on average. Its competing phases and elements may have used any of our builds. Put on one zero, their energies agreed within 0.13 meV per atom in nine of ten, but about one magnetic run in fifty ended in another state."}, "notes": ["A learned potential took the relaxation's first steps, and DFT finished it. No distortion of lower symmetry was looked for, except any that an order of spins or orbitals brings, so the crystal may be unstable against one.", "The hull is built from a list of measured and predicted phases of these elements, in the same method. Most of those were relaxed by a learned potential and then loosely by DFT, which in a few left the potential's cell as it was.", "In our tests the cohesive energies of 22 transition metals missed by 0.4 eV per atom on average, and a compound carries its elements' errors in proportion.", "The states at the Fermi level are averaged over about 0.1 eV.", "A label such as Mn1 counts that element's sites, in the structure's order.", "The formation energy is relative to antiferromagnetic δ-Mn (lower in r²SCAN than its usual form) and ferromagnetic fcc Co (lower in r²SCAN than its usual form).", "r²SCAN puts the magnetic metals Cr, Fe and Co too low in energy beside many of their compounds, so one that has been made can seem unstable, most of all where that element is among its competing phases. In our tests, the formation energies of CoSb, Co₂P, Zr₂Co, HfCo₂, FeGe, FeSi and Cr₃Si lay about 0.1 to 0.2 eV per atom above measured ones, but those of Pt's alloys with Cr or Fe (CrPt₃, FePt, FePt₃ and Fe₃Pt) lay about as far below.", "r²SCAN can give a metal moments that are too large, or that the real one lacks, and can choose the wrong order.", "r²SCAN's large moments on Mn made several metals' volumes over 5% too large in our tests."], "caution": "Some of these results are doubtful; see the notes after them.", "values": {"formation_energy_eV_per_atom": -0.089, "energy_above_hull_meV_per_atom": 24, "cohesive_energy_eV_per_atom": 3.57, "band_gap_eV": 0.0, "states_at_fermi_level_per_eV_per_atom": 0.5, "unenhanced_sommerfeld_coefficient_mJ_per_K2_per_mol_of_atoms": 1.18, "density_g_per_cm3": 6.76, "volume_Å3_per_atom": 13.66, "magnetic_order": "antiferromagnetic", "kind_of_order_is_decided_in_this_method": true, "net_moment_μB_per_formula_unit": 0.0, "dimensions_of_bonding": 3, "is_polar": false, "nearest_neighbours_Å": {"Mn–Co": 2.56, "Mn–Mn": 2.6}, "neighbours": {"Mn1": "12 Mn (8 at 2.62, 2 at 3.01 and 2 at 3.09 Å) and 2 Co at 2.96 Å", "Mn2": "2 Co at 2.57 Å and 12 Mn at 2.62 to 3.09 Å", "Mn3": "3 Co (2 at 2.56 and 1 at 3.02 Å) and 11 Mn at 2.60 to 3.09 Å", "Co": "12 Mn (8 at 2.56 to 2.57 and 4 at 2.96 to 3.02 Å)"}, "shortest_distances_of_other_pairs_Å": {"Co–Co": 3.09}, "lowest_mixture_of_other_formulas": [{"formula": "Mn2Co", "space_group": "I4/mmm", "share_of_atoms": 0.5, "formation_energy_eV_per_atom": -0.227, "structure_is_from": "our own calculations"}, {"formula": "Mn", "share_of_atoms": 0.5}], "energy_above_that_mixture_meV_per_atom": 24}, "structure": {"cell": {"a": 9.415, "b": 3.092, "c": 5.926, "beta": 108.18}, "sites": [["Mn", "2a", 0, 0, 0], ["Mn", "4i", 0.3364, 0, 0.1769], ["Mn", "4i", 0.3374, 0, 0.66], ["Co", "2c", 0, 0, 0.5]], "relaxed_in": "r²SCAN", "before_relaxation": {"source": "a calculated one from the Alexandria database", "space_group": "Cm", "cell": {"a": 9.045, "b": 2.471, "c": 5.877, "beta": 103.98}, "sites": [["Mn", "2a", 0, 0, 0], ["Mn", "2a", 0.0575, 0, 0.6145], ["Mn", "2a", 0.3312, 0, 0.6677], ["Mn", "2a", 0.3879, 0, 0.2826], ["Mn", "2a", 0.6673, 0, 0.332], ["Co", "2a", 0.7224, 0, 0.9455]]}}, "notes_on_the_results": {"notes": ["The crystal's relaxation moved far from the starting structure.", "The crystal's relaxation began in space group Cm with 6 atoms in the primitive cell, and ended within 0.03 Å of the higher symmetry of space group C2/m.", "Another structure of this formula, one from Alexandria in space group Cmmm, lies 33 meV per atom above the crystal."]}, "run_times": {"relaxation_and_ground_state": ["The learned potential PET-OMat, first guess at the structure, which DFT may not use (6 atoms): 9 s on 4 vCPUs (AMD EPYC).", "r²SCAN single point (6 atoms, 144 k-points, spin-polarised): 4.7 min on 4 vCPUs (AMD EPYC).", "r²SCAN single point (6 atoms, 768 k-points, spin-polarised, light settings): 2.6 min on 16 vCPUs (AMD EPYC).", "r²SCAN relaxation, 7 runs (spin-polarised): from 20 s (6 atoms, 525 k-points, 4 steps) to 67 s (6 atoms, 750 k-points, 15 steps) on 16 vCPUs (AMD EPYC), summing to 4.1 min.", "r²SCAN single point, 30 runs (6 atoms, spin-polarised, light settings): from 22 s (588 k-points) to 74 s (768 k-points) on 4 vCPUs (AMD EPYC), summing to 16 min.", "r²SCAN single point, 37 runs (spin-polarised): from 7 s (6 atoms, 675 k-points, light settings) to 34 s (12 atoms, 324 k-points, light settings) on 16 vCPUs (AMD EPYC), summing to 10 min.", "r²SCAN single point, with its SCF unconverged (6 atoms, 768 k-points, spin-polarised, light settings): 5.3 min on 4 vCPUs (AMD EPYC).", "r²SCAN single point with band energies (12 atoms, 540 k-points, bands at 374 k-points, spin-polarised): 52 s on 16 vCPUs (AMD EPYC).", "Together these used 6.4 vCPU-hours."]}}